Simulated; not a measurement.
{"formula": "Cs2AgSbCl6", "space_group": "Fm-3m", "property": "band gap", "method": {"name": "HSE06, without phonons or spin–orbit coupling, but for the values that name the coupling", "program": "dft", "known_error": "In our tests on 80 compounds of Cu or Ag, HSE06 missed the measured gap by 0.35 eV on average, and was usually too narrow."}, "notes": ["HSE06's band edges were sought on its k-mesh, at points where the ground state's bands lie at or near their edges, and where its own levels pointed to a narrower gap. So a place that symmetry doesn't fix is usually taken from those bands, and is only rough.", "The change that spin–orbit coupling makes to the gap is from HSE06 made self-consistent with it.", "Coordinates of k are in the reciprocal axes of the conventional cell."], "values": {"band_gap_eV": 2.15, "gap_type": "indirect", "valence_top_at": "X", "conduction_bottom_at": "L", "least_direct_gap_eV": 3.26, "least_direct_gap_at": "near k = (0.78, 0.44, 0.22)", "band_gap_with_spin_orbit_eV": 2.1, "least_direct_gap_with_spin_orbit_eV": 3.16}, "structure": {"cell": {"a": 10.616}, "sites": [["Cs", "8c", 0.25, 0.25, 0.25], ["Ag", "4a", 0, 0, 0], ["Sb", "4b", 0.5, 0.5, 0.5], ["Cl", "24e", 0.2512, 0, 0]], "relaxed_in": "r²SCAN+rVV10", "starting_structure": "a measured one from the Crystallography Open Database"}, "ground_state": {"method": "r²SCAN+rVV10", "program": "dft", "energy_above_hull_meV_per_atom": 0, "band_gap_eV": 1.56, "band_gap_with_spin_orbit_eV": 1.52, "magnetic_order": "none"}, "run_times": {"this_property": ["HSE06 single point with band energies, 2 runs (10 atoms): 11 s (16 k-points, bands at 2 k-points) and 16 s (3×3×3 k-mesh, bands at 4 k-points) on 16 vCPUs (AMD EPYC).", "HSE06+SOC single point with band energies (10 atoms, 16 k-points, bands at 2 k-points): 76 s on 16 vCPUs (AMD EPYC).", "Together these used 27 vCPU-minutes."]}}